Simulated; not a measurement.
{"formula": "AgCuVO4", "space_group": "Pnma", "property": "lattice thermal conductivity", "of": {"temperature_K": 300}, "method": {"name": "the phonons' Boltzmann equation with three-phonon, four-phonon and isotope scattering but none by spins, and wave-like tunnelling between branches, on forces from r²SCAN", "program": "The DFT code, phono3py 4.13 and FourPhonon 1.3, with our own scripts for the force constants", "known_error": "In our test of r²SCAN near 300 K on 44 crystals that are bonded in three dimensions, it lay typically 13% above single crystals' measured values and 50% above polycrystals', and one in ten was off by a factor of 2. None of those was a metal or a magnet, or held hydrogen."}, "notes": ["The crystal is taken as perfectly ordered, and any mixing of its elements on one kind of site, as in a solid solution, would usually lower the conductivity, and greatly if their masses differ widely.", "The conductivity is a mean over directions, for the perfect lattice as it is at 0 K, whether or not that survives to this temperature.", "The force constants were fitted to the forces in 26 randomly displaced supercells, with Born charges found by perturbation theory with PBEsol+U, on the crystal as relaxed in that, with a U of 7 eV on Cu and 2.4 eV on V.", "The strongest bonds set the cubic forces' share, which says little of a loosely held atom.", "The carriers' medians are weighted by the heat that each mode carries, and that of the free path needn't be the product of the other two. These medians follow whichever modes still carry the heat, so more scattering can raise them.", "Branches are counted from the lowest at each wavevector.", "The phonons' mesh has 175 wavevectors, and a listed mode's share of the heat is that of all its equivalent wavevectors together. The modes nearest Γ also stand for the longer waves that the mesh misses, so their shares, and those of the lowest frequencies, depend on the mesh. The four-phonon rates are sampled at random, so the lifetime and share of a mode that is scattered mostly that way can be far off.", "Tunnelling between branches is in the conductivity, and is left out of the shares of the heat and of the medians.", "The heat capacity and the diffusivity too are the vibrations' alone.", "Wavevectors q are in the reciprocal axes of the conventional cell.", "The remaining notes are on the crystal's structure and ground state.", "r²SCAN binds monovalent Cu in oxides too weakly against divalent Cu and the metal, by about 0.1 eV for each Cu atom in our test against measurement. So it makes Cu₂O unstable against CuO and Cu, though the real one is stable.", "r²SCAN can choose the wrong magnetic order, or give one to a crystal that really has none."], "caution": "The crystal's structure or ground state is in some doubt; see the notes after the results.", "structure": {"cell": {"a": 9.169, "b": 6.763, "c": 5.381}, "sites": [["Ag", "4c", 0.1385, 0.25, 0.4799], ["Cu", "4a", 0, 0, 0], ["V", "4c", 0.31, 0.25, 0.9369], ["O", "4c", 0.1132, 0.25, 0.9222], ["O", "4c", 0.3716, 0.25, 0.2305], ["O", "8d", 0.1247, 0.5483, 0.2792]], "relaxed_in": "r²SCAN", "starting_structure": "a calculated one from the Materials Project"}, "values": {"conductivity_W_per_m_K": 1.7, "conductivity_by_axis_W_per_m_K": {"a": 1.7, "b": 1.9, "c": 1.4}, "isotopically_pure_conductivity_W_per_m_K": 1.7, "conductivity_in_100_nm_grains_W_per_m_K": 1.5, "conductivity_by_axis_within_one_100_nm_grain_W_per_m_K": {"a": 1.5, "b": 1.7, "c": 1.3}, "frequency_below_which_heat_is_carried_in_100_nm_grains_cm-1": {"50%": 53, "90%": 282}, "percent_of_heat_by_the_lowest_three_branches_in_100_nm_grains": 51, "lattice_thermal_diffusivity_mm2_per_s": 0.61, "isochoric_heat_capacity_MJ_per_m3_K": 2.73, "heat_carriers": {"median_free_path_nm": 8.5, "median_speed_km_per_s": 2.0, "median_lifetime_ps": 4.3, "percent_of_heat_capacity_that_carries_half_the_heat": 0.88}, "frequency_below_which_heat_is_carried_cm-1": {"50%": 47, "90%": 251}, "percent_of_heat_by_frequency_cm-1": {"0 to 50": 55, "50 to 100": 17, "100 to 150": 7, "150 to 200": 6, "200 to 250": 5, "250 to 300": 2, "300 to 350": 2, "350 to 400": 2, "over 400": 4}, "percent_of_heat_by_branch": {"1": 18, "2": 27, "3": 13, "4": 2, "5": 2, "6": 1, "7 to 84": 37}, "modes_that_carry_the_most_heat": [{"branch": 3, "at": "q = (1/5, 0, 0)", "equivalent_wavevectors": 2, "frequency_cm-1": 36, "speed_km_per_s": 4.4, "lifetime_ps": 15, "percent_of_heat": 4.8}, {"branch": 2, "at": "q = (1/5, 0, 1/7)", "equivalent_wavevectors": 4, "frequency_cm-1": 29, "speed_km_per_s": 2.4, "lifetime_ps": 18, "percent_of_heat": 3.4}, {"branch": 2, "at": "q = (1/5, 1/5, 1/7)", "equivalent_wavevectors": 8, "frequency_cm-1": 39, "speed_km_per_s": 2.4, "lifetime_ps": 8.8, "percent_of_heat": 3.3}, {"branch": 2, "at": "q = (0, 1/5, 1/7)", "equivalent_wavevectors": 4, "frequency_cm-1": 34, "speed_km_per_s": 2.5, "lifetime_ps": 14, "percent_of_heat": 3.3}, {"branch": 2, "at": "q = (0, 1/5, 0)", "equivalent_wavevectors": 2, "frequency_cm-1": 24, "speed_km_per_s": 2.2, "lifetime_ps": 24, "percent_of_heat": 3.0}, {"branch": 1, "at": "q = (1/5, 0, 0)", "equivalent_wavevectors": 2, "frequency_cm-1": 17, "speed_km_per_s": 2.2, "lifetime_ps": 36, "percent_of_heat": 3.0}, {"branch": 2, "at": "q = (1/5, 1/5, 0)", "equivalent_wavevectors": 4, "frequency_cm-1": 32, "speed_km_per_s": 2.5, "lifetime_ps": 12, "percent_of_heat": 2.9}, {"branch": 3, "at": "q = (0, 0, 1/7)", "equivalent_wavevectors": 2, "frequency_cm-1": 42, "speed_km_per_s": 4.3, "lifetime_ps": 6.9, "percent_of_heat": 2.8}], "heat_capacity_weighted_anharmonic_linewidth_percent_of_frequency": 4.0, "cubic_forces_at_classical_thermal_displacements_percent_of_harmonic": 17, "four_phonon_percent_of_heat_carrying_phonons_scattering": 21, "tunnelling_percent_of_conductivity": 26}, "ground_state": {"method": "r²SCAN", "program": "dft", "energy_above_hull_meV_per_atom": 11, "magnetic_order": "antiferromagnetic"}, "notes_on_the_results": {"notes": ["The forces are those of the antiferromagnetic state that was calculated, at 0 K. Its spins then have less symmetry than the crystal, so the fit averages the force constants over their domains, and misses the harmonic forces by 0.2%. Heat that the spins carry is left out, and so is their scattering of phonons. That scattering would lower the lattice's part, above all where the spins are disordered. In our test at 300 K, MnF₂, MnO and MnTe, and NiO and Fe₂O₃ with a U, came out at 0.7 to 1.4 times their measured conductivities, but Cr₂O₃ at 3.4 times.", "The conductivity would be 24% higher without four-phonon scattering, and unchanged in the relaxation-time approximation.", "Our own correction for the longest sound waves, which phono3py's mesh samples poorly, gives 11% of the conductivity.", "The grains' walls are taken to scatter every phonon. The conductivity in grains includes 0.43 W/(m K) of tunnelling, which was calculated again with the walls' scattering added to the modes' widths. The values by axis within one grain include tunnelling.", "Tunnelling isn't calculated again for the mean values without four-phonon scattering and with one isotope of each element, but is held at 0.43 W/(m K).", "By the fitted force constants, the lowest optical mode at Γ is 51 cm⁻¹, with 49% of its kinetic energy on Ag, 39% on Cu and 11% on O; and the lowest mode of the waves that double the cell, at q = (1/2, 0, 1/2), is 32 cm⁻¹, moving the atoms mostly along b, with 41% of its kinetic energy on Cu, 32% on Ag and 17% on O. Under 40 cm⁻¹ the fit can be off by tens of cm⁻¹, and can hide a weak instability. A mode can be low because its atoms are heavy, so these shares needn't show which atom is held most loosely.", "A separate calculation of its harmonic spectrum, by frozen waves, found no imaginary mode at its own wavevectors.", "The remaining notes are on the crystal's structure and ground state.", "Without a U, the gap in r²SCAN of a compound with moments on an open d shell can be several times too narrow."]}, "run_times": {"this_property": ["Drawing of randomly displaced supercells: 4 s on 4 vCPUs (Intel Xeon).", "r²SCAN single point, 30 runs (spin-polarised): from 1.8 min (168 atoms, 4 k-points) to 16 min (280 atoms, 9 k-points) on 16 vCPUs (AMD EPYC), summing to 2.4 h.", "PBEsol+U single point, 2 runs (56 atoms, 16 k-points, spin-polarised): 1.7 to 1.8 min each on 4 vCPUs (AMD EPYC).", "PBEsol+U single point (56 atoms, 60 k-points, spin-polarised): 1.7 min on 16 vCPUs (AMD EPYC).", "PBEsol+U search for the lowest filling of the orbitals (56 atoms, 4 k-points, spin-polarised, light settings): 2.5 min on 4 vCPUs (AMD EPYC).", "PBEsol+U relaxation (56 atoms, 16 k-points, spin-polarised, 7 steps): 81 s on 16 vCPUs (AMD EPYC).", "PBEsol+U single point with band energies, 2 runs (56 atoms, 60 k-points, spin-polarised): 1.9 min (bands at 13 k-points) and 3.0 min (bands at 41 k-points) on 16 vCPUs (AMD EPYC).", "PBEsol+U DFPT permittivity and Born charges with their ground state (56 atoms, 54 k-points, 96-point k-mesh for the field's response in a reduced basis, spin-polarised): 40 min on 32 vCPUs (Intel Xeon).", "phono3py and FourPhonon, phonon Boltzmann transport with three-phonon scattering and randomly sampled four-phonon processes, after a fit of force constants to given forces (28 atoms, 175 three-phonon q-points): 6.2 min on 16 vCPUs (AMD EPYC).", "Together these used 63 vCPU-hours."]}}